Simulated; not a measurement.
{"formula": "Ca2AuGa7", "space_group": "P-4m2", "property": "Mössbauer parameters", "of": {"nucleus": "197Au"}, "method": {"name": "r²SCAN", "program": "dft", "known_error": "Those of linear gold(I) were 11 to 38% too small, and those of square-planar gold(III) up to 1.9 mm/s off, most of all where the measured one is near zero."}, "notes": ["Spin–orbit coupling is left out, which can move the gradients at and beside Au. In our tests it moved some heavy elements' by next to nothing, and Bi's in Bi₂Se₃ by over half.", "The line was fitted to shifts from −1.47 to +2.45 mm/s, so one outside that range may be further off."], "structure": {"cell": {"a": 4.258, "c": 10.882}, "sites": [["Ca", "2g", 0, 0.5, 0.2455], ["Au", "1a", 0, 0, 0], ["Ga", "1b", 0.5, 0.5, 0], ["Ga", "1c", 0.5, 0.5, 0.5], ["Ga", "1d", 0, 0, 0.5], ["Ga", "2g", 0, 0.5, 0.6364], ["Ga", "2g", 0, 0.5, 0.8625]], "relaxed_in": "r²SCAN", "starting_structure": "a calculated one from the Alexandria database"}, "values": {"sites": {"Au": {"isomer_shift_mm_per_s": null, "quadrupole_splitting_mm_per_s": -1.54, "Vzz_1e21_V_per_m2": -14.5, "asymmetry": 0, "Vzz_axis": "along c"}}}, "ground_state": {"method": "r²SCAN", "program": "dft", "energy_above_hull_meV_per_atom": 24, "magnetic_order": "none"}, "notes_on_the_results": {"notes": ["The parameters are for atoms at rest. Velocities are for the γ ray of 77.3 keV. The splitting has the sign of eQVzz, for the ground level's tabulated quadrupole moment Q of +547 mb (Stone, IAEA, INDC(NDS)-0833, 2021).", "At Au the isomer shift comes out as +2.92 mm/s.", "By Löwdin's projections in the DFT code, Au's d orbitals hold 9.58 electrons, and dxy + dx²−y² − (dxz + dyz)/2 − dz² is +0.02, with z along the axis of Vzz. These counts move charge from anions to cations, so they compare only between sites with like neighbours, and to about 0.03 electron. A positive imbalance makes Vzz more positive, but uneven p orbitals, which aren't counted, often outweigh it.", "The isomer shift is against a source in Pt, from the density at the nucleus by a straight line that is fitted to the measured shifts of 12 sites. It misses those by nearly a fifth of their range, so the shift isn't given as a value.", "The remaining notes are on the crystal's structure and ground state.", "The crystal lies 24 meV per atom above another structure of this formula, one from the Materials Project in space group P4mm."]}, "run_times": {"this_property": ["r²SCAN single point with electric field gradients (10 atoms, 1,960 k-points): 37 s on 4 vCPUs (AMD EPYC).", "r²SCAN single point with electric field gradients on a coarser k-mesh as a check (10 atoms, 968 k-points): 70 s on 4 vCPUs (Intel Xeon).", "r²SCAN single point (10 atoms, 432 k-points): 43 s on 4 vCPUs (Intel Xeon).", "Together these used 10 vCPU-minutes."]}}